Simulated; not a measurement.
{"formula": "Ba2Au2In", "space_group": "C2/c", "property": "orbital make-up of the electronic states", "method": {"name": "r²SCAN, with Löwdin's projections of the states", "program": "our DFT code", "known_error": "In our tests on 61 crystals, our DFT code and VASP agreed within 0.05 eV on a centre and 1 point on a share nine times in ten, but another choice of orbitals often changes a share by 10 to 60% of itself, and typically moves a centre by 0.1 eV, or by 0.3 for an early metal's d and 0.7 for a metal's p."}, "notes": ["Our DFT code projects the states on free atoms' orbitals, made orthogonal by Löwdin's method, and our own script averages over energy, so counts and shares are approximate.", "A shell's centre is the mean energy of the middle 80% of its filled states, over all its element's atoms, and its marks are the means around their 10% and 90% points. Its count includes its share of the bonds, so a formally empty shell has one too.", "Energies are from the Fermi level, and states are counted down to −12 eV, or −17 for Ba 5p, In 5s and In 5p. A shell may have gaps between its marks, so its centre is a mean and needn't be a level. Weight in a distant band can pull a mark far out, and the centre too.", "Densities of states are of both spins, and are converged to about 5%, except beside narrow peaks and in dips. Those at the Fermi level are averaged over about 0.1 eV, so beside a steep edge they take in its tail.", "The rest of the states lies in shells that aren't named, such as most elements' outer s, or in no orbital, as between the atoms. Most metals' empty p shells aren't projected on, so their neighbours' counts and shares take in part of that weight.", "The empty d shell of Ba is projected on for the shares, and not for the counts.", "The d shell of Ba is wide enough to take in part of the neighbours' states, so its weight at the Fermi level can be too high.", "These states are calculated without spin–orbit coupling, which would split Au 5d, Ba 5p and In 5p."], "values": {"filled_shells": {"Ba 5p": {"electrons_per_atom": 6.0, "centre_eV": -14.17, "lower_mark_eV": -14.5, "upper_mark_eV": -13.9}, "Au 5d": {"electrons_per_atom": 9.8, "centre_eV": -4.57, "lower_mark_eV": -5.2, "upper_mark_eV": -3.8}, "In 5s": {"electrons_per_atom": 1.6, "centre_eV": -5.24, "lower_mark_eV": -6.9, "upper_mark_eV": -2.0}, "In 5p": {"electrons_per_atom": 2.9, "centre_eV": -1.83, "lower_mark_eV": -6.0, "upper_mark_eV": -0.2}}, "states_at_the_fermi_level_per_eV_per_atom": 0.62, "mean_states_per_eV_per_atom_in_ranges_from_the_fermi_level": {"−1.5 to 0 eV": 0.44, "−0.3 to 0 eV": 0.62, "0 to 0.3 eV": 0.57, "0 to 1.5 eV": 0.74}, "shares_at_the_fermi_level_percent": {"Ba 5d": 42, "In 5p": 35, "Au 5d": 5, "In 5s": 1, "the rest": 17}, "states_at_the_fermi_level_per_eV_per_atom_of_its_element": {"Ba 5d": 0.66, "Au 5d": 0.079, "In 5s": 0.037, "In 5p": 1.07}}, "structure": {"cell": {"a": 11.301, "b": 6.335, "c": 8.859, "beta": 104.93}, "sites": [["Ba", "8f", 0.1486, 0.1473, 0.1464], ["Au", "8f", 0.1376, 0.363, 0.4939], ["In", "4e", 0, 0.641, 0.25]], "relaxed_in": "r²SCAN", "starting_structure": "a calculated one, made by putting other elements into a structure from the Materials Project or the Crystallography Open Database and relaxing it with the learned potential PET-OMat"}, "ground_state": {"method": "r²SCAN", "program": "our DFT code", "energy_above_hull_meV_per_atom": 28, "magnetic_order": "none"}, "notes_on_the_results": {"notes": ["Within 1.5 eV of the Fermi level the density of states, per eV and atom and averaged over about 0.1 eV, is highest (0.99) at +1.05 eV. Within 1.5 eV of the Fermi level it is lowest (0.19) at −1.35 eV."]}, "run_times": {"this_property": ["Our DFT code, r²SCAN single point with density of states, 2 runs (10 atoms, 196 k-points, 1,152-point k-mesh for the density of states): 45 to 47 s each on 16 vCPUs (AMD EPYC).", "Of these, the runs added for the analysis of the shells (methods run: r²SCAN) used 13 vCPU-minutes.", "Of these, the runs added for the analysis of the Fermi level (methods run: r²SCAN) used 12 vCPU-minutes.", "A calculation may also rest on runs that weren't added for it."]}}